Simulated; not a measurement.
{"formula": "Ba2OS", "space_group": "Pmn2_1", "property": "effective masses", "method": {"name": "r²SCAN+rVV10 without spin–orbit coupling or phonons, as the bare bands' conductivity masses, averaged over each edge's carriers at 300 K", "program": "The DFT code and BoltzTraP2 26.3.1", "known_error": "In our tests against HSE06 with spin–orbit coupling, r²SCAN's mean masses were 8% off for the electrons of 12 semiconductors and 13% off for the holes of nine, which were mostly too light."}, "notes": ["A carrier's mass is the harmonic mean over directions.", "The distance to the next band is the least at one k-point, among the states within 0.1 eV of the edge.", "The remaining notes are on the crystal's structure and ground state.", "The gap in r²SCAN+rVV10 is typically 20 to 30% too narrow, by our tests."], "values": {"electron_mass_mₑ": 0.49, "electron_masses_by_direction_mₑ": {"along a": 0.33, "along b": 0.44, "along c": 1.3}, "electron_density_of_states_mass_mₑ": 0.57, "effective_density_of_conduction_states_at_300_K_per_cm3": 1.1e+19, "conduction_bottom_at": "Γ", "distance_to_the_next_conduction_band_eV": 0.88, "hole_mass_mₑ": 1.1, "hole_masses_by_direction_mₑ": {"along a": 0.5, "along b": 1.4, "along c": 7.3}, "hole_density_of_states_mass_mₑ": 1.6, "effective_density_of_valence_states_at_300_K_per_cm3": 5.3e+19, "valence_top_at": "Γ", "distance_to_the_next_valence_band_eV": 0.0}, "structure": {"cell": {"a": 4.083, "b": 8.37, "c": 6.304}, "sites": [["Ba", "2a", 0, 0.0867, 0], ["Ba", "2a", 0, 0.6505, 0.0547], ["O", "2a", 0, 0.1193, 0.5964], ["S", "2a", 0, 0.6364, 0.5616]], "relaxed_in": "r²SCAN+rVV10", "starting_structure": "a calculated one from the Open Quantum Materials Database"}, "ground_state": {"method": "r²SCAN+rVV10", "program": "dft", "energy_above_hull_meV_per_atom": 78, "magnetic_order": "none"}, "run_times": {"this_property": ["r²SCAN+rVV10 single point with band energies (8 atoms, 54 k-points, bands at 54 k-points): 18 s on 4 vCPUs (AMD EPYC).", "r²SCAN+rVV10 single point with band energies, 5 runs (8 atoms, 54 k-points): from 11 s (bands at 119 k-points) to 14 s (bands at 320 k-points) on 16 vCPUs (AMD EPYC), summing to 63 s.", "BoltzTraP2, band interpolation and Boltzmann transport (8 atoms, 7 bands, 617 irreducible k-points): 27 s on 4 vCPUs (AMD EPYC).", "Together these used 20 vCPU-minutes."]}}